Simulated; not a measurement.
{"formula": "Ba2MnAu3Sb4", "space_group": "P-4m2", "property": "Bader charges", "method": {"name": "r²SCAN+rVV10, with Bader's analysis of the density", "program": "our DFT code", "known_error": "In our tests on over 100 crystals, our DFT code's and VASP's mean charges of an element differed by 0.01 e in the median, and by about 0.3 e at most, in perchlorates, where our DFT code's match a calculation with all the electrons."}, "notes": ["Sites are numbered by element in the order of the structure's list, and are given only where an element's atoms differ by 0.05 e or more.", "A Bader charge is not an oxidation state: in a salt it's usually smaller, and in an alloy it also counts how the atoms share the space.", "Our own script averages the atoms' charges, and gives any maximum of the density on a bond between two like atoms of a non-metal or metalloid to those atoms.", "Electrons between the atoms, as in an electride, count as an atom's unless the density has a maximum there.", "The values leave out spin–orbit coupling.", "The remaining notes are on the crystal's structure and ground state.", "r²SCAN+rVV10 can give a metal moments that are too large, or that the real one lacks, and can choose the wrong order."], "structure": {"cell": {"a": 4.825, "c": 11.321}, "sites": [["Ba", "2g", 0, 0.5, 0.2506], ["Mn", "1a", 0, 0, 0], ["Au", "1b", 0.5, 0.5, 0], ["Au", "2g", 0, 0.5, 0.6313], ["Sb", "1c", 0.5, 0.5, 0.5], ["Sb", "1d", 0, 0, 0.5], ["Sb", "2g", 0, 0.5, 0.8713]], "relaxed_in": "r²SCAN+rVV10", "starting_structure": "a calculated one from the Alexandria database"}, "values": {"mean_charges_e": {"Ba": 1.33, "Mn": 0.67, "Au": -0.78, "Sb": -0.25}, "charges_of_unlike_sites_e": {"Au1": -0.72, "Au2": -0.8, "Sb1": 0.03, "Sb2": 0.02, "Sb3": -0.53}, "mean_basin_volumes_Å3": {"Ba": 27.1, "Mn": 16.7, "Au": 26.4, "Sb": 28.4}}, "ground_state": {"method": "r²SCAN+rVV10", "program": "our DFT code", "energy_above_hull_meV_per_atom": 34, "magnetic_order": "antiferromagnetic"}, "run_times": {"this_property": ["Our DFT code, r²SCAN+rVV10 single point with Bader charges (20 atoms, 200 k-points, spin-polarised): 44 s on 16 vCPUs (AMD EPYC)."]}}